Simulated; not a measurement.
{"material": "GaN with Be on 25% of the cation sites and Si on 25% of the cation sites, stress-free", "series": ["GaN with 12 X on cation sites and 12 Si on cation sites, in a cell of 48 formula units, stress-free: the element X changes", "GaN with 12 Be on cation sites and 12 X on cation sites, in a cell of 48 formula units, stress-free: the element X changes", "GaN with n Be on cation sites and n Si on cation sites, in a cell of 48 formula units, stress-free: the number n changes"], "method": "Plane-wave PAW DFT in our DFT code, with static nuclei, in a neutral periodic cell of 48 formula units, Ga24Be12Si12N48. Structures were searched with the learned potential PET-MAD, which also proposed the steps, and relaxed on r²SCAN+rVV10's forces at the k-point (¼, ¼, ¼). Values in r²SCAN, PBEsol and LDA are each relaxed again in that functional, on its own lattice, and HSE06's are single points on the r²SCAN+rVV10 structures. Energies, gaps and charges are taken on four k-points that include Γ, after a search for lower electronic states, which also tries spin in the main method, and in the others if the gap is narrow. A gap is between the last filled and the first empty level there, a defect's included. The smooth cutoff is centred at 570 eV, or 510 eV in HSE06. The cell's size and c/a are free, and it keeps its hexagonal or cubic shape. The cations are in one fixed quasi-random arrangement. Coordinations are Hoppe's effective ones, with their weighted bond lengths. The layered structure is the wurtzite's own cell, relaxed with each column's mean buckling held at zero, so it needn't be a minimum. Rock salt and zinc blende have a quasi-random arrangement of their own. Two cells' levels are lined up by the mean electrostatic potential at their N atoms. There is no vibrational, surface or interface energy.", "known_errors": ["The checks against measurements give mean differences, for r²SCAN+rVV10 unless another method is named. Our marks were set beforehand. A value's is in brackets, and changes between compositions or stresses have to be within 50% of their size, with 80% going the right way.", "The lattice constant a, against AlScN and GaScN films: 0.8% off on 13 values (mark 1%); the changes are 31% off; 9 of 9 go the right way. This met our marks.", "The ratio c/a, against AlScN, AlBN, GaScN and ZnMgO films: 0.9% off on 20 values (mark 1.5%); the changes are 33% off; 12 of 12 go the right way. This met our marks.", "The HSE06 gap, against AlScN, AlBN, AlYN and ZnMgO films: 12% off on 13 values (mark 10%); the changes are 39% off; 7 of 8 go the right way. This missed our marks.", "The dopant's share past which rock salt is lower than wurtzite, against where it first appears in films: 33% off on 4 values (mark 25%). This missed our marks. It's 49% against 35 to 40% in AlScN, 37% against 58% in ZnMgO, and 19% against 30% in AlCrN.", "Other dopants weren't checked, nor the effects of vacancies or strain.", "VASP's r²SCAN+rVV10 differs by 1% on 7 energies (of 339 meV per formula unit on average).", "In undoped crystals, on 33 energies (of 350 meV per formula unit on average), the differences from the RPA are 3% for r²SCAN+rVV10, 5% for r²SCAN, 9% for PBEsol, 6% for LDA and 4% for HSE06.", "A doped cell's stress-free phases are searched twice, the second time harder. So a lower form may remain.", "Another quasi-random arrangement of the dopants changed 36 energies between phases by 5% on average, and 27 meV per formula unit at most."], "doubts": ["Some of these results are doubtful; see the notes after them."], "energy_over_the_wurtzite_phase_meV_per_formula_unit": {"layered hexagonal (held flat)": {"r²SCAN+rVV10": 485.6, "r²SCAN": 484.4, "PBEsol": 455.1, "LDA": 469.9, "HSE06": 482.0, "methods_agree_on_the_sign": "yes"}, "rock salt": {"r²SCAN+rVV10": 863.1, "PBEsol": 777.7, "LDA": 792.2, "HSE06": 870.1, "methods_agree_on_the_sign": "yes among these, but there is no value in r²SCAN"}, "zinc blende": {"r²SCAN+rVV10": -15.2, "r²SCAN": -14.7, "PBEsol": -15.2, "LDA": -16.4, "HSE06": -11.1, "methods_agree_on_the_sign": "yes"}}, "lowest_of_these": {"r²SCAN+rVV10": "zinc blende", "r²SCAN": "zinc blende", "PBEsol": "zinc blende", "LDA": "zinc blende", "HSE06": "zinc blende"}, "changes": {"from": "GaN, stress-free", "the layered hexagonal (held flat) phase's energy over the wurtzite phase's, in meV per formula unit": {"r²SCAN+rVV10": -4.6, "r²SCAN": -11.0, "PBEsol": -13.0, "LDA": -17.1, "HSE06": -7.7, "methods_agree_on_the_sign": "yes"}, "the rock salt phase's energy over the wurtzite phase's, in meV per formula unit": {"r²SCAN+rVV10": -28.2, "PBEsol": -82.8, "LDA": -88.4, "HSE06": -85.0, "methods_agree_on_the_sign": "yes among these, but there is no value in r²SCAN"}, "the zinc blende phase's energy over the wurtzite phase's, in meV per formula unit": {"r²SCAN+rVV10": -28.9, "r²SCAN": -28.7, "PBEsol": -26.8, "LDA": -27.2, "HSE06": -30.0, "methods_agree_on_the_sign": "yes"}, "the wurtzite phase's gap, in eV": {"r²SCAN+rVV10": 0.81, "r²SCAN": 0.82, "PBEsol": 0.74, "LDA": 0.72, "HSE06": 0.82, "methods_agree_on_the_sign": "yes"}, "the wurtzite phase's last filled and first empty levels, in eV": {"HSE06": [0.18, 1.0]}}, "phases": {"wurtzite": {"search": "PET-MAD relaxed 51 starts, of which 51 kept this phase, and r²SCAN+rVV10 refined 2.", "r²SCAN+rVV10": {"a_A": 3.034, "c_A": 4.934, "c_over_a": 1.626, "mean_u": 0.3763, "least_and_most_buckling_of_a_column_A": [0.5, 0.75], "volume_per_cation_site_A3": 19.66, "by_element": {"Ga": {"coordination": 3.9, "bond_A": 1.922, "bader_charge_e": 1.67}, "Be": {"coordination": 3.7, "bond_A": 1.781, "bader_charge_e": 1.73}, "Si": {"coordination": 3.9, "bond_A": 1.759, "bader_charge_e": 3.15}, "N": {"coordination": 3.7, "bond_A": 1.832, "bader_charge_e": -2.06}}}, "r²SCAN": {"a_A": 3.04, "c_A": 4.942}, "PBEsol": {"a_A": 3.037, "c_A": 4.942}, "LDA": {"a_A": 3.011, "c_A": 4.902}, "gap_eV": {"r²SCAN+rVV10": 3.18, "r²SCAN": 3.18, "PBEsol": 2.63, "LDA": 2.85, "HSE06": 4.08}}, "layered hexagonal (held flat)": {"r²SCAN+rVV10": {"a_A": 3.109, "c_A": 4.737, "c_over_a": 1.523, "mean_u": 0.5, "least_and_most_buckling_of_a_column_A": [0.0, 0.0], "volume_per_cation_site_A3": 19.83, "by_element": {"Ga": {"coordination": 3.4, "bond_A": 1.901, "bader_charge_e": 1.7}, "Be": {"coordination": 3.1, "bond_A": 1.73, "bader_charge_e": 1.74}, "Si": {"coordination": 3.6, "bond_A": 1.754, "bader_charge_e": 3.13}, "N": {"coordination": 3.2, "bond_A": 1.803, "bader_charge_e": -2.07}}}, "r²SCAN": {"a_A": 3.107, "c_A": 4.798}, "PBEsol": {"a_A": 3.124, "c_A": 4.687}, "LDA": {"a_A": 3.101, "c_A": 4.633}, "gap_eV": {"r²SCAN+rVV10": 1.79, "r²SCAN": 1.77, "PBEsol": 1.32, "LDA": 1.53, "HSE06": 2.64}, "last_filled_and_first_empty_levels'_shifts_from_the_wurtzite_phase_eV": {"HSE06": [1.11, -0.33]}}, "rock salt": {"search": "PET-MAD relaxed 43 starts, of which 16 kept this phase, and r²SCAN+rVV10 refined 3.", "r²SCAN+rVV10": {"a_A": 4.113, "volume_per_cation_site_A3": 17.39, "by_element": {"Ga": {"coordination": 5.3, "bond_A": 2.056, "bader_charge_e": 1.75}, "Si": {"coordination": 5.3, "bond_A": 1.887, "bader_charge_e": 3.14}, "Be": {"coordination": 3.1, "bond_A": 1.716, "bader_charge_e": 1.73}, "N": {"coordination": 4.2, "bond_A": 1.905, "bader_charge_e": -2.1}}}, "PBEsol": {"a_A": 4.113}, "LDA": {"a_A": 4.076}, "gap_eV": {"r²SCAN+rVV10": 2.48, "PBEsol": 1.89, "LDA": 1.93, "HSE06": 3.26}, "last_filled_and_first_empty_levels'_shifts_from_the_wurtzite_phase_eV": {"HSE06": [-0.13, -0.95]}}, "zinc blende": {"search": "PET-MAD relaxed 51 starts, of which 51 kept this phase, and r²SCAN+rVV10 refined 2.", "r²SCAN+rVV10": {"a_A": 4.282, "volume_per_cation_site_A3": 19.63, "by_element": {"Ga": {"coordination": 3.9, "bond_A": 1.925, "bader_charge_e": 1.65}, "Si": {"coordination": 3.9, "bond_A": 1.758, "bader_charge_e": 3.15}, "Be": {"coordination": 3.7, "bond_A": 1.775, "bader_charge_e": 1.73}, "N": {"coordination": 3.7, "bond_A": 1.831, "bader_charge_e": -2.05}}}, "r²SCAN": {"a_A": 4.29}, "PBEsol": {"a_A": 4.288}, "LDA": {"a_A": 4.251}, "gap_eV": {"r²SCAN+rVV10": 3.35, "r²SCAN": 3.37, "PBEsol": 2.77, "LDA": 2.79, "HSE06": 4.09}, "last_filled_and_first_empty_levels'_shifts_from_the_wurtzite_phase_eV": {"HSE06": [-0.26, -0.25]}}}, "r²SCAN+rVV10_structure_of_the_wurtzite_phase": {"cell_A": [[9.102, 0.0, 0.0], [0.0, 10.51, 0.0], [0.0, 0.0, 9.868]], "fractional_positions": {"Ga": "0.0100 0.9912 0.0036; 0.1735 0.2501 0.0076; 0.0121 0.9964 0.5012; 0.1755 0.2448 0.5013; 0.0099 0.1595 0.7505; 0.1794 0.4172 0.7534; 0.0009 0.6728 0.2405; 0.0107 0.5018 0.4981; 0.0123 0.6741 0.7542; 0.3199 0.1562 0.2476; 0.4875 0.4159 0.2437; 0.4880 0.2438 0.5110; 0.4897 0.9258 0.2456; 0.4804 0.9218 0.7550; 0.8333 0.2451 0.0043; 0.6611 0.9991 0.5020; 0.8385 0.2453 0.4925; 0.6576 0.1690 0.7537; 0.8351 0.4155 0.7505; 0.6577 0.4993 0.9940; 0.8390 0.9288 0.2444; 0.6609 0.4970 0.5064; 0.8357 0.7559 0.5029; 0.6574 0.6667 0.7523", "Be": "0.0252 0.1580 0.2577; 0.1705 0.4112 0.2502; 0.1723 0.9253 0.2501; 0.1780 0.9180 0.7496; 0.3331 0.9948 0.0003; 0.3264 0.9984 0.5107; 0.3320 0.1612 0.7509; 0.4930 0.4120 0.7507; 0.3310 0.5010 0.9992; 0.3352 0.6665 0.7358; 0.6601 0.9980 0.0000; 0.8157 0.7616 0.0029", "Si": "0.0085 0.5029 0.0043; 0.1795 0.7523 0.9936; 0.1714 0.7605 0.5022; 0.4922 0.2445 0.9910; 0.4953 0.7530 0.9931; 0.3288 0.6604 0.2391; 0.3331 0.4988 0.5042; 0.4952 0.7552 0.4986; 0.6626 0.1695 0.2440; 0.8352 0.4173 0.2480; 0.6662 0.6687 0.2458; 0.8337 0.9174 0.7619", "N": "0.0167 0.0036 0.1965; 0.1572 0.2595 0.2000; 0.0063 0.1643 0.4292; 0.1836 0.4245 0.4314; 0.9966 0.9829 0.6993; 0.1790 0.2471 0.6946; 0.0021 0.1646 0.9424; 0.1669 0.4307 0.9484; 0.9935 0.4932 0.1851; 0.1817 0.7480 0.1775; 0.0152 0.6771 0.4377; 0.1806 0.9070 0.4322; 0.0026 0.5039 0.6886; 0.1819 0.7517 0.6762; 0.0131 0.6660 0.9547; 0.1780 0.9029 0.9306; 0.3192 0.9907 0.1747; 0.5054 0.2459 0.1774; 0.3358 0.1474 0.4383; 0.4861 0.4219 0.4382; 0.3191 0.0069 0.6851; 0.4877 0.2557 0.6992; 0.3421 0.1590 0.9400; 0.4864 0.4075 0.9424; 0.3216 0.5074 0.1836; 0.4982 0.7344 0.1833; 0.3346 0.6670 0.4296; 0.4910 0.9072 0.4414; 0.3434 0.5091 0.6777; 0.4906 0.7462 0.6717; 0.3388 0.6694 0.9375; 0.4999 0.9105 0.9526; 0.6648 0.0149 0.1824; 0.8163 0.2606 0.1991; 0.6604 0.1691 0.4223; 0.8351 0.4239 0.4247; 0.6747 0.9924 0.6966; 0.8344 0.2464 0.6857; 0.6547 0.1647 0.9478; 0.8473 0.4269 0.9472; 0.6759 0.5073 0.1987; 0.8164 0.7494 0.1837; 0.6523 0.6735 0.4275; 0.8325 0.9201 0.4367; 0.6566 0.4943 0.6973; 0.8318 0.7587 0.6975; 0.6579 0.6767 0.9474; 0.8232 0.9127 0.9384"}}, "notes_on_the_results": {"doubts": ["In r²SCAN, the rock salt phase distorted past our own limit of 0.40 Å rms. It ended 0.94 Å rms from that lattice's sites."]}, "run_times": ["one phase's search with PET-MAD, and its r²SCAN+rVV10 relaxations in our DFT code, 6 runs (96 atoms): 122 to 682 s each on 8 vCPUs (AMD EPYC, AMD EPYC 9755, Intel Xeon 6975P-C).", "one route's r²SCAN+rVV10 relaxations and elastic bands in our DFT code, with starts and steps from PET-MAD (96 atoms): 785 s on 8 vCPUs (AMD EPYC 9755).", "r²SCAN+rVV10 single points in our DFT code, with a search for lower electronic states and Bader charges (96 atoms): 451 s on 8 vCPUs (AMD EPYC 9755).", "the phases, bands and saddle relaxed again in r²SCAN, in our DFT code, with steps from PET-MAD (96 atoms): 848 s on 8 vCPUs (AMD EPYC 9755).", "r²SCAN single points in our DFT code, with a search for lower electronic states (96 atoms): 124 s on 8 vCPUs (AMD EPYC 9755).", "the phases, bands and saddle relaxed again in PBEsol, in our DFT code, with steps from PET-MAD (96 atoms): 549 s on 8 vCPUs (AMD EPYC 9755).", "PBEsol single points in our DFT code, with a search for lower electronic states (96 atoms): 64 s on 8 vCPUs (AMD EPYC 9755).", "the phases, bands and saddle relaxed again in LDA, in our DFT code, with steps from PET-MAD (96 atoms): 548 s on 8 vCPUs (AMD EPYC 9755).", "LDA single points in our DFT code, with a search for lower electronic states (96 atoms): 60 s on 8 vCPUs (AMD EPYC 9755).", "HSE06 single points in our DFT code, with a search for lower electronic states (96 atoms): 35 s on one H100."]}